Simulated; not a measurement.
{"formula": "NdOs4Sb12", "space_group": "Im-3", "property": "relaxed structure and formation energy", "method": {"name": "r²SCAN", "program": "our DFT code", "known_error": "On compounds of trivalent lanthanides with 4f in the core in our tests, it missed measured volumes by 1.5% and five formation enthalpies by 0.1 eV per atom on average. Its competing phases and elements may have used any of our builds. Put on one zero, their energies agreed within 0.13 meV per atom in nine of ten, but about one magnetic run in fifty ended in another state."}, "notes": ["A learned potential took the relaxation's first steps, and DFT finished it. No distortion of lower symmetry was looked for, except any that an order of spins or orbitals brings, so the crystal may be unstable against one.", "The values with spin–orbit coupling rest on a further run, with no atom moved. All the others leave it out. The coupling's change in the states at the Fermi level is from a coarse mesh of k-points, which in our tests left it up to 0.06 per eV per atom off.", "The hull is built from a list of measured and predicted phases of these elements, in the same method. Most of those were relaxed by a learned potential and then loosely by DFT, which in a few left the potential's cell as it was.", "The states at the Fermi level are averaged over about 0.1 eV.", "The formation energy is relative to double hcp Nd, hcp Os and rhombohedral Sb.", "Our list of phases has no other structure of this formula, so none was compared.", "Nd is calculated as trivalent, with its 4f electrons held in the core, so their moment and levels are left out. Its PAW file is pslibrary's, regenerated with an added f projector that was set by agreement with VASP.", "Holding 4f in the core leaves false steps in formation energy from one lanthanide to the next. The energy above the hull mostly cancels these steps. A frozen 4f shell overstates the lanthanides' contraction.", "Its values with spin–orbit coupling are our DFT code's without it, plus the changes that VASP finds in r²SCAN, since our DFT code can't add it with our PAW files that hold 4f electrons in the core."], "values": {"formation_energy_eV_per_atom": -0.218, "energy_above_hull_meV_per_atom": 0, "band_gap_eV": 0.0, "states_at_fermi_level_per_eV_per_atom": 0.59, "unenhanced_sommerfeld_coefficient_mJ_per_K2_per_mol_of_atoms": 1.38, "density_g_per_cm3": 9.58, "volume_Å3_per_atom": 24.13, "magnetic_order_without_4f_moments": "none", "formation_energy_with_spin_orbit_eV_per_atom": -0.221, "band_gap_with_spin_orbit_eV": 0.0, "states_at_fermi_level_with_spin_orbit_per_eV_per_atom": 0.58, "dimensions_of_bonding": 3, "is_polar": false, "nearest_neighbours_Å": {"Os–Sb": 2.64, "Nd–Sb": 3.5}, "neighbours": {"Nd": "12 Sb at 3.50 Å [distorted icosahedron]", "Os": "6 Sb at 2.64 Å [octahedron, angles 85 to 95°]", "Sb": "2 Os at 2.64 Å (125° apart), 2 Sb at 2.93 and 3.00 Å and 1 Nd at 3.50 Å"}, "lowest_mixture_of_other_formulas": [{"formula": "OsSb2", "space_group": "Pnnm", "share_of_atoms": 0.706, "formation_energy_eV_per_atom": -0.061, "structure_is_from": "the Materials Project"}, {"formula": "Nd2Sb5", "space_group": "P2_1/m", "share_of_atoms": 0.206, "formation_energy_eV_per_atom": -0.835, "structure_is_by_analogy": true}, {"formula": "Sb", "share_of_atoms": 0.088}], "energy_above_that_mixture_meV_per_atom": -3}, "measured": ["The measured magnetic order of its Nd atoms is ferromagnetic, down to 0.4 K, by magnetisation measurements, on a mosaic of single crystals (Ho et al., arXiv:cond-mat/0412713, 2004). The calculation holds the 4f electrons of Nd in the core, and so leaves out their moments.", "The measured Curie temperature of its Nd atoms is 0.93 K, from an Arrott plot of magnetisation, on a mosaic of single crystals (Ho et al., arXiv:cond-mat/0412713, 2004). The calculation holds the 4f electrons of Nd in the core, and so leaves out their moments.", "The measured effective moment of the f ion is about 3.84 μB, fitted from 65 to 300 K, from the magnetic susceptibility, on single crystals (Ho et al., arXiv:cond-mat/0412713, 2004).", "A real order can be non-collinear, or repeat over a longer distance than any of the few arrangements that are calculated.", "Measured: Sommerfeld coefficient 30.6 mJ/(K²·mol of atoms).", "Measured: Sommerfeld coefficient 29.4 mJ/(K²·mol of atoms) (filled skutterudite, single crystal, approximate, from paramagnetic state above Curie temperature, specific heat).", "Measured: Sommerfeld coefficient 30.6 mJ/(K²·mol of atoms) (filled skutterudite, approximate, paramagnetic state).", "Measured: band gap 0 eV (skutterudite, a metal, no gap)."], "structure": {"cell": {"a": 9.362}, "sites": [["Nd", "2a", 0, 0, 0], ["Os", "8c", 0.25, 0.25, 0.25], ["Sb", "24g", 0, 0.1565, 0.3396]], "relaxed_in": "r²SCAN", "before_relaxation": {"source": "a calculated one from the Materials Project", "space_group": "Im-3", "cell": {"a": 9.361}, "sites": [["Nd", "2a", 0, 0, 0], ["Os", "8c", 0.25, 0.25, 0.25], ["Sb", "24g", 0, 0.1566, 0.3397]]}}, "notes_on_the_results": {"notes": ["The relaxed crystal is itself among the listed phases, one from the Materials Project, and the Materials Project or the COD lists a sample in its space group.", "No moments survive from a start with parallel spins.", "Its Fermi level lies about 0.6 eV below a gap of about 0.4 eV, with 1 hole between them for every 17 atoms."]}, "run_times": {"relaxation_and_ground_state": ["The learned potential PET-OMat, first guess at the structure, which DFT may not use (17 atoms): 8 s on 4 vCPUs (AMD EPYC).", "Our DFT code, r²SCAN single point, 3 runs (17 atoms): from 9 s (5×5×5 k-mesh, light settings) to 19 s (6×6×6 k-mesh) on 4 vCPUs (AMD EPYC), summing to 43 s.", "Our DFT code, r²SCAN single point (17 atoms, 5×5×5 k-mesh, spin-polarised, light settings): 6 s on 16 vCPUs (AMD EPYC).", "Our DFT code, r²SCAN relaxation (17 atoms, 5×5×5 k-mesh, 5 steps): 9 s on 16 vCPUs (AMD EPYC).", "Our DFT code, r²SCAN single point with band energies (17 atoms, 5×5×5 k-mesh, bands at 35 k-points): 12 s on 16 vCPUs (AMD EPYC)."]}}